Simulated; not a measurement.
{"formula": "Cu3PdBr8", "space_group": "C2/m", "property": "relaxed structure and formation energy", "method": {"name": "r²SCAN+U+rVV10 (U = 3 eV on Cu)", "program": "dft", "known_error": "On oxides, oxysalts and halides of mono- and divalent Cu in our tests, each left out of the fit of its elements' energies, it missed measured formation enthalpies by 0.02 eV per atom on average. Its competing phases and elements may have used any of our builds. Put on one zero, their energies agreed within 0.13 meV per atom in nine of ten, but about one magnetic run in fifty ended in another state."}, "notes": ["The hull is built from a list of measured and predicted phases of these elements, in the same method. Most of those were relaxed by a learned potential and then loosely by DFT, which in a few left the potential's cell as it was.", "The energies of the metals with a U, and of O₂, F₂ and Cl₂, each have a shift that is fitted to measured formation enthalpies.", "A label such as Cu1 counts that element's sites, in the structure's order.", "A non-collinear magnetic order, of which none was calculated, may be lower.", "Its gap is called direct or indirect in the zone of the magnetic cell, which is twice as large as the crystal's primitive cell and folds its bands.", "In our tests on five chlorides and bromides, the gap in r²SCAN with a U was up to 1.5 eV too narrow.", "r²SCAN+U+rVV10 can choose the wrong magnetic order, or give one to a crystal that really has none.", "Where Cu is beyond divalent, the gap and the moments can be false: r²SCAN with a U gave both to LaCuO₃, whose films are paramagnetic metals (Wang et al., arXiv:2504.07369, 2025)."], "caution": "Some of these results are doubtful; see the notes after them.", "values": {"formation_energy_eV_per_atom": -0.43, "energy_above_hull_meV_per_atom": 9, "band_gap_eV": 0.42, "gap_is_direct": false, "least_direct_gap_eV": 0.48, "density_g_per_cm3": 5.05, "volume_Å3_per_atom": 25.66, "magnetic_order": "antiferromagnetic", "kind_of_order_is_decided_in_this_method": true, "net_moment_μB_per_formula_unit": 0.0, "dimensions_of_bonding": 1, "is_polar": false, "nearest_neighbours_Å": {"Cu–Br": 2.42, "Pd–Br": 2.44}, "neighbours": {"Cu1": "6 Br (4 at 2.42 and 2 at 3.15 Å)", "Cu2": "6 Br (2 at 2.42, 2 at 2.43 and 2 at 3.16 Å)", "Pd": "6 Br (4 at 2.44 and 2 at 3.34 Å) [PdBr₄ square]", "Br1": "2 Cu at 2.42 Å (93° apart) and 1 Pd at 3.34 Å", "Br2": "3 Cu (2 at 2.43 and 1 at 3.15 Å, the nearest two 92° apart)", "Br3": "2 Cu at 2.42 and 3.16 Å and 1 Pd at 2.44 Å"}, "shortest_distances_of_other_pairs_Å": {"Cu–Cu": 3.5, "Cu–Pd": 3.5}, "lowest_mixture_of_other_formulas": [{"formula": "CuBr2", "space_group": "C2/m", "share_of_atoms": 0.75, "formation_energy_eV_per_atom": -0.451, "structure_is_from": "the Materials Project"}, {"formula": "PdBr2", "space_group": "P2_1/c", "share_of_atoms": 0.25, "formation_energy_eV_per_atom": -0.4, "structure_is_by_analogy": true}], "energy_above_that_mixture_meV_per_atom": 9}, "structure": {"cell": {"a": 14.494, "b": 6.996, "c": 7.091, "beta": 121.09}, "sites": [["Cu", "2a", 0, 0, 0], ["Cu", "4e", 0.25, 0.25, 0], ["Pd", "2b", 0, 0.5, 0], ["Br", "4i", 0.2318, 0, 0.7476], ["Br", "4i", 0.2536, 0, 0.2412], ["Br", "8j", -0.0039, 0.2484, 0.758]], "relaxed_in": "r²SCAN+U+rVV10 (U = 3 eV on Cu)", "before_relaxation": {"source": "a calculated one from the Alexandria database", "space_group": "C2/m", "cell": {"a": 17.001, "b": 7.041, "c": 7.003, "beta": 112.81}, "sites": [["Cu", "2a", 0, 0, 0], ["Cu", "4e", 0.25, 0.25, 0], ["Pd", "2b", 0, 0.5, 0], ["Br", "4i", 0.2466, 0, 0.7597], ["Br", "4i", 0.2483, 0, 0.2364], ["Br", "8j", 0.0194, 0.2481, 0.7813]]}}, "notes_on_the_results": {"notes": ["DFT reaches this structure both by itself and after a learned potential has taken the relaxation's first steps. No distortion of lower symmetry was looked for, except any that an order of spins or orbitals brings, so the crystal may be unstable against one.", "Through its 6 Br, each Cu shares edges with 4 Cu and 2 Pd. Through its 6 Br, Pd shares edges with 6 Cu.", "The strongest bonds, judged by their lengths, form chains, and the shortest contact between those is Cu–Br at 3.15 Å.", "The formation energy is relative to Cu's fitted energy, fcc Pd (ferromagnetic in r²SCAN+rVV10, unlike the real metal; the moments lower that metal by about 10 meV per Pd atom) and solid Br₂.", "In its magnetic order, a distortion shifts atoms by up to 0.02 Å, which is averaged out in the structure that is given. Before that averaging, Cu1 has 6 Br (4 at 2.42, 1 at 3.13 and 1 at 3.18 Å).", "Occupations of the d shells' natural orbitals, out of 1 for each spin, with U = 3 eV on Cu: Cu1, majority 1.00 × 3, 0.99 × 2 and minority 1.00 × 3, 0.99, 0.56; Cu2, majority 1.00 × 3, 0.99 × 2 and minority 1.00 × 3, 0.99, 0.58.", "The electrons with a U may settle in several states, and this is the lowest that a search found in this cell."]}, "run_times": {"relaxation_and_ground_state": ["The learned potential PET-MAD, first guess at the structure, which DFT may not use (12 atoms): 17 s on 4 vCPUs (AMD EPYC).", "r²SCAN+U+rVV10 single point, 5 runs (12 atoms): from 13 s (32 k-points, spin-polarised) to 29 s (30 k-points, spin-polarised) on 4 vCPUs, summing to 93 s.", "r²SCAN+U+rVV10 single point, 25 runs (spin-polarised, light settings): from 9 s (12 atoms, 128 k-points) to 67 s (24 atoms, 64 k-points) on 16 vCPUs, summing to 9.9 min.", "r²SCAN+U+rVV10 search for the lowest filling of the orbitals, 2 runs (12 atoms, spin-polarised, light settings): 22 s (9 k-points) and 4.2 min (8 k-points) on 4 vCPUs (AMD EPYC).", "r²SCAN+U+rVV10 search for the lowest filling of the orbitals (24 atoms, 6 k-points, spin-polarised, light settings): 28 s on 16 vCPUs (Intel Xeon).", "r²SCAN+U+rVV10 relaxation, 7 runs (spin-polarised): from 10 s (12 atoms, 60 k-points, 2 steps) to 3.7 min (24 atoms, 144 k-points, 2 steps) on 16 vCPUs, summing to 7.7 min.", "r²SCAN+U+rVV10 single point with band energies, 2 runs (24 atoms, 144 k-points, spin-polarised): 4.7 min (bands at 155 k-points) and 5.3 min (bands at 83 k-points) on 16 vCPUs (Intel Xeon).", "Together these used 7.9 vCPU-hours."]}}